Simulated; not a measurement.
{"formula": "AgNO3", "space_group": "R3c", "property": "surface energy and band edges", "of": {"face": "(1 1 -2 0)", "termination": "O, with O at 0.38 Å and O at 0.85 Å beneath it as cut"}, "method": {"name": "r²SCAN on a slab, with HSE06 for the band edges that are marked so", "program": "dft", "known_error": "In our tests on ten faces, ionisation energies were on average 0.4 eV off in HSE06 and 0.8 in r²SCAN, and up to 1.1 and 1.7 too low (MgO), and seven faces' affinities 0.3 and 0.4 eV off on average, and up to 0.9 and 1.2; the surface energy is untested."}, "notes": ["The cut parts a slightly buckled plane of atoms, and a face that ends in the whole plane can have very different values.", "The cut breaks 16.4 Ag–O (2.41 to 2.55 Å) bonds per nm², for the two new faces together.", "The slab is bare and stoichiometric. A learned potential (PET-OMat) chose its cut and starting positions, from which r²SCAN relaxed it, with its middle held. A reconstruction may have been missed.", "The remaining notes are on the crystal's structure and ground state.", "r²SCAN puts Cu's and Ag's filled d levels too high, so such a compound's gap is typically 0.8 to 1.5 eV too narrow, and can close."], "caution": "Some of these results are doubtful; see the notes after them.", "structure": {"cell": {"a": 5.155, "c": 16.388}, "sites": [["Ag", "6a", 0, 0, 0], ["N", "6a", 0, 0, 0.2246], ["O", "18b", 0.1263, 0.3981, 0.3907]], "relaxed_in": "r²SCAN", "starting_structure": "a calculated one from the Materials Project", "slab": {"atoms": 70, "thickness_A": 18.0, "surface_cell": {"a": 6.22, "b": 8.08, "gamma": 76.0}}}, "values": {"surface_energy_J_per_m2": 0.33, "ionisation_energy_eV": 6.91, "electron_affinity_eV": 4.69, "ionisation_energy_hse06_eV": 7.82, "electron_affinity_hse06_eV": 4.24, "gap_at_face_eV": 2.22, "tensile_surface_stress_averaged_over_directions_N_per_m": 0.2, "outer_atoms_move_out_from_slab_middle_A": {"O": -0.29}}, "ground_state": {"method": "r²SCAN", "program": "dft", "energy_above_hull_meV_per_atom": 0, "magnetic_order": "none"}, "notes_on_the_results": {"notes": ["Relaxing moves O atoms by up to 1.3 Å, so the values are of a face that has rearranged, and may no longer end as it was cut."]}, "run_times": {"this_property": ["The learned potential PET-OMat, first guess at the structure, which DFT may not use (10 atoms): 11 s on 4 vCPUs (Intel Xeon).", "The learned potential PET-OMat, screening and relaxations of candidate slabs, 6 runs (at most 128 atoms): from 95 s (1 face) to 11 min (13 faces) on 16 vCPUs, summing to 26 min.", "r²SCAN single point, 19 runs: from 14 s (50 atoms, 4 k-points, cell with vacuum) to 18 min (180 atoms, 30 k-points, cell with vacuum) on 16 vCPUs (AMD EPYC), summing to 56 min.", "r²SCAN single point, 7 runs: from 10 s (10 atoms, 96 k-points) to 32 s (20 atoms, 72 k-points) on 4 vCPUs (AMD EPYC), summing to 1.9 min.", "r²SCAN relaxation in a fixed cell, 2 runs (6 k-points, cell with vacuum): 54 s (50 atoms, 9 steps) and 77 s (70 atoms, 11 steps) on 16 vCPUs (AMD EPYC).", "r²SCAN single point with band energies (70 atoms, 12 k-points, bands at 20 k-points, cell with vacuum): 82 s on 16 vCPUs (AMD EPYC).", "r²SCAN single point with band energies, 2 runs (10 atoms, bands at 1 k-point): 6 s (108 k-points) and 6 s (4×4×4 k-mesh) on 4 vCPUs (AMD EPYC).", "HSE06 single point with band energies (10 atoms, 108 k-points, bands at 1 k-point): 25 s on 16 vCPUs (AMD EPYC).", "HSE06 single point (50 atoms, 4 k-points, cell with vacuum): 17 min on 16 vCPUs (AMD EPYC).", "Together these used 28 vCPU-hours.", "These runs were for 8 cuts of its faces together."]}}